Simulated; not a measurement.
{"formula": "SiP2O7", "space_group": "P6_3/m", "property": "Bader charges", "method": {"name": "r²SCAN, with Bader's analysis of the density", "program": "our DFT code", "known_error": "In our tests on over 100 crystals, our DFT code's and VASP's mean charges of an element differed by 0.01 e in the median, and by about 0.3 e at most, in perchlorates, where our DFT code's match a calculation with all the electrons."}, "notes": ["A Bader charge is not an oxidation state: in a salt it's usually smaller, and in an alloy it also counts how the atoms share the space.", "Our own script averages the atoms' charges, and gives any maximum of the density on a bond between two like atoms of a non-metal or metalloid to those atoms.", "The remaining notes are on the crystal's structure and ground state.", "A real form can lie above another if it is made at high pressure or temperature. DFT can also misrank two forms, as r²SCAN puts rutile above anatase, and hcp Co above bcc.", "The gap in r²SCAN is typically 20 to 30% too narrow, by our tests."], "structure": {"cell": {"a": 4.718, "c": 12.032}, "sites": [["Si", "2b", 0, 0, 0], ["P", "4f", "1/3", "2/3", 0.12], ["O", "2c", "1/3", "2/3", 0.25], ["O", "12i", 0.0637, 0.3298, 0.086]], "relaxed_in": "r²SCAN", "starting_structure": "a measured one from the Crystallography Open Database"}, "values": {"mean_charges_e": {"Si": 3.39, "P": 3.95, "O": -1.61}, "mean_basin_volumes_Å3": {"Si": 2.4, "P": 2.7, "O": 14.5}}, "ground_state": {"method": "r²SCAN", "program": "our DFT code", "energy_above_hull_meV_per_atom": 6, "magnetic_order": "none"}, "notes_on_the_results": {"notes": ["The basins leave out 6% of the cell, where the density is under 0.001 electrons per bohr³.", "The remaining notes are on the crystal's structure and ground state.", "The crystal's relaxation began in space group P6_3 with 20 atoms in the primitive cell, and ended within 0.03 Å of the higher symmetry of space group P6_3/m.", "The crystal lies 6 meV per atom above another structure of this formula, a measured one (COD 8103663) in space group P2_1/c."]}, "run_times": {"this_property": ["Our DFT code, r²SCAN single point with Bader charges (20 atoms, 192 k-points): 28 s on 4 vCPUs (Intel Xeon)."]}}